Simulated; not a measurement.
{"formula": "YRhInGa4", "space_group": "P4/mmm", "property": "Bader charges", "method": {"name": "r²SCAN, with Bader's analysis of the density", "program": "our DFT code", "known_error": "In our tests on over 100 crystals, our DFT code's and VASP's mean charges of an element differed by 0.01 e in the median, and by about 0.3 e at most, in perchlorates, where our DFT code's match a calculation with all the electrons."}, "notes": ["A Bader charge is not an oxidation state: in a salt it's usually smaller, and in an alloy it also counts how the atoms share the space.", "Our own script averages the atoms' charges, and gives any maximum of the density on a bond between two like atoms of a non-metal or metalloid to those atoms.", "Electrons between the atoms, as in an electride, count as an atom's unless the density has a maximum there."], "structure": {"cell": {"a": 4.398, "c": 6.83}, "sites": [["Y", "1a", 0, 0, 0], ["Rh", "1b", 0, 0, 0.5], ["In", "1c", 0.5, 0.5, 0], ["Ga", "4i", 0, 0.5, 0.3089]], "relaxed_in": "r²SCAN", "starting_structure": "a calculated one from the Open Quantum Materials Database"}, "values": {"mean_charges_e": {"Y": 1.51, "Rh": -1.03, "In": -0.39, "Ga": -0.02}, "mean_basin_volumes_Å3": {"Y": 15.3, "Rh": 20.0, "In": 23.8, "Ga": 18.3}}, "ground_state": {"method": "r²SCAN", "program": "our DFT code", "energy_above_hull_meV_per_atom": 27, "magnetic_order": "none"}, "run_times": {"this_property": ["Our DFT code, r²SCAN single point with Bader charges (7 atoms, 640 k-points): 22 s on 4 vCPUs (AMD EPYC)."]}}